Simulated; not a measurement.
{"formula": "ErSi2", "space_group": "P6/mmm", "property": "relaxed structure and ground state", "method": {"name": "r²SCAN+D4", "program": "our DFT code", "in_general": "The crystal is relaxed with density functional theory in our DFT code, a plane-wave PAW code, using r²SCAN+D4, with spin. That is r²SCAN, a meta-GGA functional, with the D4 correction for dispersion forces. DFT starts from a learned potential's guess (PET-MAD or PET-OMat) where that lies near the starting structure, and from the starting structure too where the guess goes far. A few collinear magnetic orders are tried wherever a moment survives, and the relaxation keeps the starting symmetry unless such an order lowers it. All this is at 0 K, for perfectly ordered crystals, without zero-point energy, spin–orbit coupling or a Hubbard U. D4 adds an attraction between pairs of atoms, whose strength goes by their elements, their numbers of neighbours and their estimated charges, and a term for triples. For many elements the pairs' strength can change abruptly with the number of neighbours, which put steps of up to 40 meV per atom in the energies of their measured crystals as we scaled the cells. Such steps turned up with Be, Na, Mg, K, Ca, Cr, Mn, Fe, Co, Ni, Rb, Sr, Tc, Ru, Pd, In, Sn, Cs, Ba, Eu, Re, Os, Tl and Pb, though seldom with some of them. Smaller ones, of up to about 7 meV per atom, also turned up with some of the other elements, most often Mo and W.", "caveats": ["Holding 4f in the core leaves false steps in formation energy. Beyond La's own error against measurement, our sesquioxides in plain r²SCAN are bound too weakly by 0.4 eV for each Pr, 0.25 for Nd and 0.1 for Sm, and too strongly by up to 0.1 for Tb to Er and 0.2 for Tm.", "The steps are smaller in alloys. The energy above competing phases mostly cancels these steps. A frozen 4f shell overstates the lanthanides' contraction. In our r²SCAN tests against measured cells, insulators' volumes were typically 2% too large with Pr or Nd and 1 to 2% too small with Dy to Tm, against 0.5% too large with Y, La or Lu.", "The real crystal lacks some of its Si. This is the ideal structure, with none missing.", "Our PAW files hold the 4f electrons of Er in the core, as those of a trivalent ion, so its 4f moments and levels are left out unless a method treats that shell by name."]}, "notes": ["Er is calculated as trivalent, with its 4f electrons held in the core, so their moment and levels are left out. Its PAW file is pslibrary's, regenerated by Quantum ESPRESSO 7.5's atomic code with an added f projector that was set by agreement with VASP.", "Holding 4f in the core leaves false steps in formation energy. Beyond La's own error against measurement, our sesquioxides in plain r²SCAN are bound too weakly by 0.4 eV for each Pr, 0.25 for Nd and 0.1 for Sm, and too strongly by up to 0.1 for Tb to Er and 0.2 for Tm. Gd's and Lu's, with 4f in the valence, are 0.15 and 0.2 too weak on that scale. The steps are smaller in alloys. The energy above competing phases mostly cancels these steps. A frozen 4f shell overstates the lanthanides' contraction. In our r²SCAN tests against measured cells, insulators' volumes were typically 2% too large with Pr or Nd and 1 to 2% too small with Dy to Tm, against 0.5% too large with Y, La or Lu."], "values": {"volume_Å3_per_atom": 18.29, "density_g_per_cm3": 6.76, "band_gap_eV": 0.0, "magnetic_order_without_4f_moments": "none"}, "structure": {"cell": {"a": 4.042, "c": 3.878}, "sites": [["Er", "1a", 0, 0, 0], ["Si", "2d", "1/3", "2/3", 0.5]], "relaxed_in": "r²SCAN+D4", "starting_structure": "a calculated one from the Materials Project", "before_relaxation": {"space_group": "P6/mmm", "cell": {"a": 4.07, "c": 3.862}, "sites": [["Er", "1a", 0, 0, 0], ["Si", "2d", "1/3", "2/3", 0.5]]}}, "notes_on_the_results": {"notes": ["Relaxed ErSi₂: space group P6/mmm, 3 atoms in the primitive cell, 18.29 Å³ per atom, 6.76 g/cm³", "Neighbours: Er has 12 Si at 3.03 Å. Si has 3 Si at 2.33 Å and 6 Er at 3.03 Å. The shortest Er–Er distance is 3.88 Å.", "Formation energy: −0.547 eV per atom, from hcp Er (space group P6_3/mmc; taken without spin, though weak 5d moments would lower it by about 20 meV per atom) and Si (space group Fd-3m).", "Magnetism: no moments. No lower state came from starting with parallel or opposed spins. Er's 4f moment is left out, since its 4f electrons are held in the core.", "Band gap (r²SCAN+D4): none, so it is a metal. The density of states at the Fermi level, averaged over about 0.1 eV, is 0.60 per eV per atom."]}, "run_times": {"this_calculation": ["The learned potential PET-OMat, first guess at the structure, which DFT may not use (3 atoms): 8 s on 4 vCPUs (AMD EPYC).", "Our DFT code, r²SCAN+D4 single point, 11 runs: from 4 s (3 atoms, 10×10×10 k-mesh, light settings) to 14 s (3 atoms, 9×9×9 k-mesh, spin-polarised, light settings) on 4 vCPUs (Intel Xeon), summing to 1.7 min.", "Our DFT code, r²SCAN+D4 relaxation, 2 runs (3 atoms): 15 s (810 k-points, 5 steps) and 41 s (4,352 k-points, 6 steps) on 4 vCPUs (Intel Xeon).", "Our DFT code, r²SCAN+D4 single point with band energies (3 atoms, 10×10×10 k-mesh, bands at 288 k-points): 7 s on 4 vCPUs (Intel Xeon).", "Together these used 11 vCPU-minutes."]}}